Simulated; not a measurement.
{"formula": "Lu5Y11O24", "space_group": "P1", "property": "piezoelectric response", "method": {"name": "r²SCAN, from the Berry phases and stresses of strained cells, the Born charges and the vibrations at Γ, at 0 K", "program": "dft", "known_error": "In our tests of r²SCAN on three crystals like wurtzite, d₃₃ was 2 to 20% from the measured one, and a soft crystal's coefficients, or those whose electrons' and atoms' parts largely cancel, can be much further off."}, "notes": ["The coefficients are the independent ones of one domain, in Voigt's notation, with x along a and y in the plane of a and b. e is for a held strain, and d for a free crystal. Both change sign in the inverted crystal.", "The remaining notes are on the crystal's structure and ground state.", "The gap in r²SCAN is typically 20 to 30% too narrow, by our tests."], "caution": "Some of these results are doubtful; see the notes after them.", "structure": {"cell": {"a": 9.115, "b": 9.115, "c": 9.115, "alpha": 109.45, "beta": 109.45, "gamma": 109.4}, "sites": [["Lu", "1a", 0, 0, 0], ["Lu", "1a", 0.0328, 0.2825, 0.8169], ["Lu", "1a", 0.2815, 0.8155, 0.0325], ["Lu", "1a", 0.4669, 0.7828, 0.7516], ["Lu", "1a", 0.5298, 0.2812, 0.3147], ["Y", "1a", 0.2167, 0.2501, 0.5328], ["Y", "1a", 0.2493, 0.5306, 0.283], ["Y", "1a", 0.2503, 0.0333, 0.7861], ["Y", "1a", 0.4978, 0.5647, 0.0641], ["Y", "1a", 0.4998, 0.0636, 0.5643], ["Y", "1a", 0.717, 0.7511, 0.5342], ["Y", "1a", 0.7473, 0.0324, 0.2807], ["Y", "1a", 0.7506, 0.5329, 0.7824], ["Y", "1a", 0.782, 0.3127, 0.0326], ["Y", "1a", 0.9677, 0.7827, 0.2491], ["Y", "1a", 0.9994, 0.5007, 0.5035], ["O", "1a", 0.0117, 0.2587, 0.0535], ["O", "1a", 0.0208, 0.5737, 0.2941], ["O", "1a", 0.0229, 0.763, 0.0204], ["O", "1a", 0.2082, 0.7625, 0.7557], ["O", "1a", 0.2177, 0.9899, 0.513], ["O", "1a", 0.2339, 0.5641, 0.0402], ["O", "1a", 0.2641, 0.5053, 0.5282], ["O", "1a", 0.2806, 0.0761, 0.058], ["O", "1a", 0.2895, 0.3028, 0.8152], ["O", "1a", 0.477, 0.486, 0.2706], ["O", "1a", 0.4789, 0.3035, 0.5402], ["O", "1a", 0.4873, 0.8014, 0.512], ["O", "1a", 0.5052, 0.0184, 0.3097], ["O", "1a", 0.5179, 0.7932, 0.0088], ["O", "1a", 0.5205, 0.0599, 0.8253], ["O", "1a", 0.7062, 0.52, 0.0094], ["O", "1a", 0.7186, 0.7767, 0.7992], ["O", "1a", 0.7342, 0.262, 0.2416], ["O", "1a", 0.7602, 0.8047, 0.3249], ["O", "1a", 0.7842, 0.2921, 0.7715], ["O", "1a", 0.7892, 0.5424, 0.5531], ["O", "1a", 0.9763, 0.27, 0.5562], ["O", "1a", 0.9788, 0.0036, 0.7436], ["O", "1a", 0.9885, 0.0451, 0.2478]], "relaxed_in": "r²SCAN", "starting_structure": "a guess, made by putting other elements into another crystal's structure, and relaxing or resizing it with learned potentials"}, "values": {"largest_longitudinal_e_C_per_m2": 0.07, "largest_longitudinal_d_pC_per_N": 0.3, "largest_shear_d_pC_per_N": 0.4, "size_of_hydrostatic_d_pC_per_N": 0.2, "largest_longitudinal_g_mV_m_per_N": 2.8, "largest_thickness_coupling_k2_percent": 0.0, "largest_shear_thickness_coupling_k2_percent": 0.0, "largest_clamped_film_e31f_C_per_m2": 0.03, "largest_harvesting_figure_GPa": 0.01, "e_C_per_m2": {"e11": -0.07, "e12": -0.02, "e13": -0.01, "e14": 0.01, "e15": 0.0, "e16": 0.0, "e21": -0.01, "e22": 0.01, "e23": -0.01, "e24": -0.01, "e25": -0.01, "e26": 0.0, "e31": -0.01, "e32": 0.0, "e33": 0.0, "e34": -0.01, "e35": 0.0, "e36": 0.0}, "d_pC_per_N": {"d11": -0.3, "d12": 0.0, "d13": 0.1, "d14": 0.1, "d15": 0.0, "d16": 0.0, "d21": 0.0, "d22": 0.1, "d23": 0.0, "d24": -0.1, "d25": -0.1, "d26": 0.0, "d31": 0.0, "d32": 0.0, "d33": 0.0, "d34": -0.2, "d35": 0.0, "d36": 0.0}}, "ground_state": {"method": "r²SCAN", "program": "dft", "energy_above_hull_meV_per_atom": 2, "magnetic_order": "none"}, "notes_on_the_results": {"notes": ["Elastic constants, with the atoms free and no field: C₁₁ = 256, C₁₂ = 103, C₁₃ = 102, C₂₂ = 249, C₂₃ = 109, C₃₃ = 251, C₄₄ = 71.0, C₅₅ = 64.2 and C₆₆ = 64.2 GPa, among others.", "The longitudinal e is largest in size along a, at −0.07 C/m². Of that, 0.00 comes from the electrons with the atoms held, and −0.07 from the atoms' shifts.", "A plate's most nearly longitudinal thickness vibration has a coupling k² of under 0.1%, however the plate is cut. A shear thickness vibration's k² is under 0.1% in any cut.", "In a film that its substrate holds in the plane, the transverse coefficient e₃₁,f, which is the charge on its faces for a stretch in the plane, is up to 0.03 C/m² in size, with the film's normal along (x, y, z) = (0.45, 0.89, 0.00). The harvesting figure e₃₁,f²/ε is under 0.1 GPa.", "In size, the largest longitudinal d is 0.3 pC/N, along a. The largest voltage coefficient g of a plate with electrodes on its faces, which is d over the free crystal's permittivity, both along its normal, is 2.8 mV m/N, along (x, y, z) = (1.00, 0.00, 0.04). The largest shear coefficient of any cut is 0.4 pC/N in size, with the field along (x, y, z) = (0.77, −0.13, 0.62), and the shear in a plane that contains the field. The hydrostatic coefficient, which is the polarisation that an equal pressure on all sides gives, is 0.2 pC/N in size.", "No total e here reaches 0.1 C/m², and two programs' values can differ by 0.02 C/m², so e and the figures that follow from it are rough."]}, "run_times": {"this_property": ["r²SCAN DFPT Γ-point phonons, permittivity and Born charges with their ground state (40 atoms, 3×3×3 k-mesh, further k-points of its own for the field's response): 12 min on 16 vCPUs (Intel Xeon).", "r²SCAN single point with Berry-phase polarisation, 13 runs (40 atoms, 3×3×3 k-mesh): 21 to 55 s each on 16 vCPUs, summing to 7.1 min.", "Together these used 5.1 vCPU-hours."]}}